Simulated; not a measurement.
{"formula": "Rb2AgAu3I8", "space_group": "C2/c", "property": "relaxed structure and formation energy", "method": {"name": "r²SCAN+rVV10", "program": "our DFT code"}, "notes": ["The values with spin–orbit coupling rest on a further run, with no atom moved. All the others leave it out. In our tests on six compounds, our DFT code and VASP differed by 0.01 eV per atom on average in the coupling's effect on the formation energy.", "The hull is built from a list of measured and predicted phases of these elements, in the same method. Most of those were relaxed by a learned potential and then loosely by DFT, which in a few left the potential's cell as it was.", "In our tests the cohesive energies of 22 transition metals missed by 0.4 eV per atom on average, and a compound carries its elements' errors in proportion.", "A label such as Au1 counts that element's sites, in the structure's order.", "The formation energy is relative to bcc Rb, fcc Ag, fcc Au and solid I₂.", "Our list of phases has no other structure of this formula, so none was compared.", "r²SCAN+rVV10 puts Cu's and Ag's filled d levels too high, so such a compound's gap is typically 1 to 2 eV too narrow, and can close."], "values": {"formation_energy_eV_per_atom": -0.595, "energy_above_hull_meV_per_atom": 0, "cohesive_energy_eV_per_atom": 2.59, "band_gap_eV": 0.77, "gap_is_direct": true, "least_direct_gap_eV": 0.77, "density_g_per_cm3": 6.18, "volume_Å3_per_atom": 36.16, "magnetic_order": "none", "formation_energy_with_spin_orbit_eV_per_atom": -0.576, "band_gap_with_spin_orbit_eV": 0.72, "least_direct_gap_with_spin_orbit_eV": 0.74, "dimensions_of_bonding": 3, "is_polar": false, "nearest_neighbours_Å": {"Au–I": 2.59, "Ag–I": 2.85, "Rb–I": 3.69}, "neighbours": {"Rb": "10 I at 3.69 to 3.97 Å", "Ag": "4 I (2 at 2.85 and 2 at 2.88 Å) [AgI₄ tetrahedron, angles 97 to 114°]", "Au1": "6 I (4 at 2.67 and 2 at 3.53 Å) [AuI₄ square]", "Au2": "4 I (2 at 2.59 to 2.60 and 2 at 3.39 to 3.47 Å, the nearest two 175° apart) and 1 Au at 2.95 Å [AuI₄, with angles of 69 to 175°; 2 more I at 3.82 to 3.93 Å]", "I1": "3 Au (1 at 2.59, 1 at 3.53 and 1 at 3.93 Å), 1 Ag at 2.88 Å and 2 Rb at 3.93 and 3.96 Å", "I2 and I4": "2 Au (1 at 2.67 and 1 at 3.39 to 3.47 Å) and 3 Rb at 3.77 to 3.90 Å", "I3": "1 Au at 2.60 Å, 1 Ag at 2.85 Å (Au–I–Ag 90°) and 2 Rb at 3.69 and 3.97 Å"}, "shortest_distances_of_other_pairs_Å": {"Ag–Au": 3.87}, "lowest_mixture_of_other_formulas": [{"formula": "RbAuI3", "space_group": "P2_1/c", "share_of_atoms": 0.714, "formation_energy_eV_per_atom": -0.756, "structure_is_by_analogy": true}, {"formula": "AgAuI4", "space_group": "C2/c", "share_of_atoms": 0.143, "formation_energy_eV_per_atom": -0.141, "structure_is_from": "Alexandria"}, {"formula": "AgI", "space_group": "P6_3mc", "share_of_atoms": 0.095, "formation_energy_eV_per_atom": -0.269, "structure_is_from": "the Materials Project"}, {"formula": "Au", "share_of_atoms": 0.048}], "energy_above_that_mixture_meV_per_atom": -9}, "measured": ["Measured at an unlisted temperature: a = 13.324 Å, b = 7.480 Å, c = 21.029 Å and β = 101.08° (Zeitschrift für Naturforschung B 34, 952, 1979; COD 7209315). The relaxed volume is 1.5% smaller. In the measured cell, the relaxed fractional coordinates put every atom within 0.11 Å of its measured place.", "Measured: volume 36.73 Å³/atom (diffraction)."], "structure": {"cell": {"a": 13.235, "b": 7.531, "c": 20.79, "beta": 102.23}, "sites": [["Rb", "8f", 0.2063, 0.4729, 0.0932], ["Ag", "4e", 0, 0.9726, 0.25], ["Au", "4a", 0, 0, 0], ["Au", "8f", 0.0959, 0.4984, 0.3015], ["I", "8f", 0.0292, 0.2257, 0.3563], ["I", "8f", 0.049, 0.2805, 0.9342], ["I", "8f", 0.1774, 0.2399, 0.7486], ["I", "8f", 0.196, 0.0322, 0.5654]], "relaxed_in": "r²SCAN+rVV10", "before_relaxation": {"source": "a measured one from the Crystallography Open Database", "space_group": "C2/c", "cell": {"a": 13.324, "b": 7.48, "c": 21.029, "beta": 101.08}, "sites": [["Rb", "8f", 0.2039, 0.4694, 0.0971], ["Ag", "4e", 0, 0.9788, 0.25], ["Au", "4a", 0, 0, 0], ["Au", "8f", 0.0988, 0.4992, 0.3], ["I", "8f", 0.0358, 0.2296, 0.3558], ["I", "8f", 0.0489, 0.2808, 0.9368], ["I", "8f", 0.1752, 0.2368, 0.7476], ["I", "8f", 0.1914, 0.0342, 0.5609]]}}, "notes_on_the_results": {"notes": ["DFT reaches this structure both by itself and after a learned potential has taken the relaxation's first steps. No distortion of lower symmetry was looked for, except any that an order of spins or orbitals brings, so the crystal may be unstable against one.", "Through its 4 I, Ag shares corners with 6 Au. Through its 6 I, Au1 shares corners with 2 Ag and 6 Au (Au–I–Au 150 to 157°). Through its 4 I, Au2 shares corners with 2 Ag and 3 Au (Au–I–Au 150 to 157°). That count leaves out Rb.", "The RbAuI₃ in the mixture lies 3 meV per atom below a measured form, which is in space group C2/m (COD 2206809).", "The relaxed crystal is itself among the listed phases, one from the Materials Project, and the Materials Project or the COD lists a sample in its space group.", "No moments survive from a start with parallel spins.", "The band gap is direct, at the zone-boundary point k = (1, 0, 0). The valence bands are as high at a point near k = (1, 0.2, 0), to within 0.01 eV. Here k is in the reciprocal axes of the conventional cell."], "on_the_method": {"known_error": "On compounds with a large volume per atom in our tests, it missed measured formation enthalpies by 0.06 eV per atom and volumes by 1.7% on average. Its competing phases and elements may have used any of our builds. Put on one zero, their energies agreed within 0.13 meV per atom in nine of ten, but about one magnetic run in fifty ended in another state."}}, "run_times": {"relaxation_and_ground_state": ["Our DFT code, r²SCAN+rVV10 single point, 3 runs (28 atoms): from 42 s (9 k-points, spin-polarised) to 55 s (15 k-points) on 4 vCPUs, summing to 2.4 min.", "Our DFT code, r²SCAN+rVV10 single point, 2 runs (28 atoms, 72 k-points): 25 to 93 s each on 16 vCPUs.", "Our DFT code, r²SCAN+rVV10 relaxation, 2 runs (28 atoms): 33 s (9 k-points, 5 steps) and 1.9 min (24 k-points, 8 steps) on 4 vCPUs (AMD EPYC 9R45).", "Our DFT code, r²SCAN+rVV10 relaxation, 2 runs (28 atoms): 8 s (9 k-points, 2 steps) and 37 s (50 k-points, 5 steps) on 16 vCPUs (AMD EPYC).", "Our DFT code, r²SCAN+rVV10 single point with band energies (28 atoms, 30 k-points, bands at 40 k-points): 1.9 min on 4 vCPUs (AMD EPYC 9R45).", "Our DFT code, r²SCAN+rVV10 single point with band energies (28 atoms, 30 k-points, bands at 14 k-points): 3 s on one H100 GPU.", "Our DFT code, r²SCAN+rVV10+SOC single point with band energies (28 atoms, 15 k-points, bands at 12 k-points): 56 s on 16 vCPUs (AMD EPYC).", "Together these used 85 vCPU-minutes and 3 s of an H100."]}}